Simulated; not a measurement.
{"formula": "Ca2IrCuN", "space_group": "P4/mmm", "property": "orbital make-up of the electronic states", "method": {"name": "r²SCAN, with Löwdin's projections of the states", "program": "our DFT code", "known_error": "In our tests on 61 crystals, our DFT code and VASP agreed within 0.05 eV on a centre and 1 point on a share nine times in ten, but another choice of orbitals often changes a share by 10 to 60% of itself, and typically moves a centre by 0.1 eV, or by 0.3 for an early metal's d and 0.7 for a metal's p."}, "notes": ["Our DFT code projects the states on free atoms' orbitals, made orthogonal by Löwdin's method, and our own script averages over energy, so counts and shares are approximate.", "A shell's centre is the mean energy of the middle 80% of its filled states, over all its element's atoms, and its marks are the means around their 10% and 90% points. Its count includes its share of the bonds, so a formally empty shell has one too.", "What a shell has below the lowest energy that is counted, as in the 2s bands of N, O and F, is left out, so its count can be short.", "Energies are from the Fermi level, and states are counted down to −12 eV. A shell may have gaps between its marks, so its centre is a mean and needn't be a level. Weight in a distant band can pull a mark far out, and the centre too.", "Densities of states are of both spins, and are converged to about 5%, except beside narrow peaks and in dips. Those at the Fermi level are averaged over about 0.1 eV, so beside a steep edge they take in its tail.", "The rest of the states lies in shells that aren't named, such as most elements' outer s, or in no orbital, as between the atoms. Most metals' empty p shells aren't projected on, so their neighbours' counts and shares take in part of that weight.", "The empty d shell of Ca is projected on for the shares, and not for the counts.", "The d shell of Ca is wide enough to take in part of the neighbours' states, so its weight at the Fermi level can be too high.", "These states are calculated without spin–orbit coupling, which would split Ir 5d."], "values": {"filled_shells": {"Ir 5d": {"electrons_per_atom": 7.8, "centre_eV": -3.05, "lower_mark_eV": -6.3, "upper_mark_eV": -1.3}, "Cu 3d": {"electrons_per_atom": 9.9, "centre_eV": -2.46, "lower_mark_eV": -2.8, "upper_mark_eV": -2.1}, "N 2p": {"electrons_per_atom": 4.4, "centre_eV": -5.34, "lower_mark_eV": -7.8, "upper_mark_eV": -2.1}}, "states_at_the_fermi_level_per_eV_per_atom": 0.37, "mean_states_per_eV_per_atom_in_ranges_from_the_fermi_level": {"−1.5 to 0 eV": 0.37, "−0.3 to 0 eV": 0.37, "0 to 0.3 eV": 0.38, "0 to 1.5 eV": 0.38}, "shares_at_the_fermi_level_percent": {"Ca 3d": 36, "Ir 5d": 20, "N 2p": 11, "Cu 3d": 2, "the rest": 30}, "states_at_the_fermi_level_per_eV_per_atom_of_its_element": {"Ca 3d": 0.33, "Ir 5d": 0.37, "Cu 3d": 0.043, "N 2p": 0.21}}, "structure": {"cell": {"a": 4.977, "c": 3.754}, "sites": [["Ca", "2e", 0, 0.5, 0.5], ["Ir", "1a", 0, 0, 0], ["Cu", "1c", 0.5, 0.5, 0], ["N", "1b", 0, 0, 0.5]], "relaxed_in": "r²SCAN", "starting_structure": "a calculated one from the Alexandria database"}, "ground_state": {"method": "r²SCAN", "program": "our DFT code", "energy_above_hull_meV_per_atom": 123, "magnetic_order": "none"}, "notes_on_the_results": {"notes": ["Within 1.5 eV of the Fermi level the density of states, per eV and atom and averaged over about 0.1 eV, is highest (0.65) at the upper end of that range. Within 1.5 eV of the Fermi level it is lowest (0.22) at +0.75 eV."]}, "run_times": {"this_property": ["Our DFT code, r²SCAN single point with density of states, 2 runs (5 atoms, 490 k-points, 3,042-point k-mesh for the density of states): 19 s each on 4 vCPUs (AMD EPYC).", "Of these, the runs added for the analysis of the shells (methods run: r²SCAN) used 76 vCPU-seconds.", "Of these, the runs added for the analysis of the Fermi level (methods run: r²SCAN) used 76 vCPU-seconds.", "A calculation may also rest on runs that weren't added for it."]}}